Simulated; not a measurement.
{"material": "amorphous SiO₂/largely crystalline HfO₂ with an oxide layer of 75% Ag and 25% Mg", "family": "dipole layers between amorphous silica and largely crystalline hafnia", "design": {"dopant": "Mg", "codopant": "Ag", "share": 75}, "added_cations_1e14_per_cm2": {"Ag": 5.44, "Mg": 1.81}, "method": "Learned potentials made this structure. NEP89 quenched the two films, and PET-MAD relaxed them, and then, with every mass set to 25 u, melted the middle of the stack at 5000 K, held it at 3200 K for 4.5 ps, cooled it to 1400 K in 9 ps and then to 100 K, and relaxed it. r²SCAN at 500 eV (PAW, Γ point, dipole correction) then relaxed it for up to 12 steps, towards 0.12 eV/Å. Atoms tagged 0 stayed where the potentials put them, and those tagged 2 moved as one body. The undoped stacks' and crystalline oxides' values were calculated beforehand in the DFT code, with the same PAW files. A threshold shift is the vacuum step of a blank, which is the same stack with a layer of HfO₂, less this stack's.", "check_against_measurements": "This method missed its check: for six elements, differences between mean shifts were 0.32 V off, where 0.25 was allowed and predicting no change gives 0.44. That supports a large change's direction, and not its size. The other quantities are unchecked. No measured shift was compared for Ag.", "limits": "There is no silicon channel, gate metal or fixed charge, and the layer was put at the interface by hand. The potentials have no explicit long-range electrostatics. PET-MAD's energies favour large dipoles more than r²SCAN's do, so it probably exaggerates differences between layers. The slab's free faces can set its gap. The melt's height is fixed by an assumed volume for each oxide, which the added thickness mostly repeats.", "note": "This is one small glass. Its step scatters from glass to glass by 0.6 to 1.2 V, depending on the layer, so only the mean of many is a prediction. A state's shares are as the DFT code divides it among the atoms, and another division would give other shares.", "zero_of_the_shifts": "The blank only adds HfO₂ to HfO₂, which should shift nothing, yet its vacuum step lies 0.26 ± 0.05 V from that of the stack with no layer, for an unknown cause. So the zero of these shifts is unsure by about that much, and those from the blank were mostly more negative than the measured ones.", "threshold_shift_of_all_cells_V": {"mean": -0.831, "standard_error": 0.078, "cells": 123, "mean_from_the_stack_with_no_layer": -0.569}, "r2SCAN": {"vacuum_step_hafnia_less_silica_eV": -0.196, "slab_gap_eV": 3.027, "highest_filled_state_shares": {"O": 0.4, "Si": 0.01, "Hf": 0.02, "Ag": 0.57, "Mg": 0.0}, "lowest_empty_state_shares": {"O": 0.48, "Si": 0.05, "Hf": 0.06, "Ag": 0.39, "Mg": 0.02}, "threshold_shift_V": -1.645, "largest_force_left_eV_per_angstrom": 0.093, "dopants": {"Ag": {"effective_coordination_number": 3.42, "oxygen_bond_angstrom": 2.367, "share_of_its_oxygens_on_Si": 0.64, "share_of_its_oxygens_on_Hf": 0.64}, "Mg": {"effective_coordination_number": 3.77, "oxygen_bond_angstrom": 1.97, "share_of_its_oxygens_on_Si": 0.75, "share_of_its_oxygens_on_Hf": 0.5}}, "Si_O_Si_bridges": 41, "oxygens_on_one_Si": 14, "O_O_bonds": 0}, "structure_from_the_learned_potentials": {"cell_angstrom": [10.5, 10.5, 29.0], "elements": "O Si O Si O O Si Si O Si O Si O O O O Si O O O O Si Si O O O Si O O O O O Si O O O O Si O O O O Si O O Si Si Si O O O Si O O Si O O O O O O Si Si O O O O O Si Si Si Si O Hf O O Hf O O O Hf Hf O O O Hf O Hf O Hf O O Hf O O O O Hf O O O O O Hf Hf O O Hf Hf O O Hf Hf O Hf O O Hf O O O O O O O O Hf O Hf O Hf O O O O O O Hf O O O Hf Hf Hf O O O Ag Ag O O Mg Ag Ag Mg Ag Ag", "tags": "0011100001111100010101111001100101010111011010111111001101100000000000111122222221121211112122221211111121212222222221211112222111221212111121111111111111111", "positions_angstrom": [[10.264, 2.8, 5.705], [2.263, 7.018, 7.25], [5.04, 1.55, 13.057], [7.093, 10.219, 15.493], [3.168, 6.481, 11.375], [3.798, 2.827, 8.495], [10.419, 5.594, 7.745], [8.931, 3.667, 6.214], [3.517, 6.931, 6.247], [4.81, 2.768, 14.139], [8.87, 5.399, 14.779], [5.956, 1.444, 11.757], [7.481, 1.755, 12.056], [5.919, 10.412, 11.177], [2.628, 7.058, 8.83], [5.298, 7.05, 8.07], [6.586, 6.3, 8.663], [0.238, 10.365, 14.084], [7.691, 7.498, 8.728], [8.95, 6.526, 10.842], [1.378, 5.684, 7.067], [0.445, 0.906, 12.872], [5.14, 7.053, 16.572], [9.19, 2.474, 10.198], [0.44, 0.248, 11.37], [4.754, 1.205, 6.553], [3.985, 2.627, 6.89], [4.297, 8.616, 10.206], [1.872, 1.674, 13.057], [5.816, 10.239, 8.524], [1.142, 0.468, 6.336], [1.461, 6.135, 14.829], [9.658, 3.0, 8.775], [9.768, 5.501, 17.68], [2.437, 2.69, 6.342], [8.302, 4.261, 11.901], [10.167, 6.987, 8.522], [7.637, 5.694, 11.393], [3.71, 0.67, 10.006], [9.264, 10.269, 17.721], [7.506, 3.908, 5.428], [1.661, 8.517, 10.799], [4.928, 10.068, 9.94], [3.308, 9.922, 7.646], [9.853, 2.168, 12.787], [5.055, 7.336, 6.483], [0.579, 9.59, 10.255], [9.07, 7.541, 9.572], [6.592, 5.611, 10.134], [5.738, 9.924, 14.708], [9.573, 8.96, 10.11], [3.887, 2.294, 10.01], [1.452, 8.335, 6.742], [1.031, 9.946, 8.742], [2.977, 7.654, 10.322], [2.773, 3.016, 10.942], [5.306, 8.948, 6.26], [5.384, 2.494, 10.632], [6.906, 6.373, 12.624], [5.923, 6.235, 5.618], [10.247, 4.506, 8.928], [1.723, 9.815, 7.32], [6.281, 4.722, 6.189], [6.855, 5.044, 7.678], [4.933, 3.802, 6.261], [8.547, 2.899, 7.597], [9.44, 5.187, 6.524], [0.447, 2.175, 8.19], [0.943, 2.064, 6.621], [4.836, 10.209, 7.218], [2.371, 3.128, 12.533], [8.726, 2.691, 11.74], [0.538, 3.514, 15.969], [9.968, 9.68, 15.852], [0.651, 6.395, 23.509], [0.645, 8.836, 23.57], [9.4, 2.448, 23.148], [2.396, 6.444, 21.55], [4.146, 6.393, 23.507], [2.397, 1.196, 21.566], [2.396, 7.69, 23.139], [3.682, 1.756, 19.258], [2.175, 2.903, 18.722], [9.397, 9.169, 21.757], [6.485, 0.303, 16.944], [5.899, 2.448, 23.148], [3.834, 10.292, 19.936], [7.362, 9.353, 18.113], [1.365, 9.312, 16.828], [2.414, 6.191, 19.429], [5.894, 6.448, 21.549], [5.289, 2.789, 18.788], [0.65, 5.031, 22.032], [2.397, 3.914, 21.751], [7.648, 8.836, 23.572], [0.648, 3.593, 23.567], [4.883, 5.75, 17.504], [9.397, 7.692, 23.14], [7.727, 10.338, 19.834], [0.648, 5.06, 19.871], [4.143, 5.237, 19.913], [7.935, 8.838, 16.004], [3.264, 0.544, 17.701], [9.564, 6.46, 19.455], [4.147, 10.283, 22.048], [0.732, 10.485, 19.83], [9.4, 6.444, 21.553], [0.234, 4.695, 14.475], [7.649, 10.284, 22.05], [5.899, 3.919, 21.753], [7.649, 1.151, 23.525], [2.398, 2.446, 23.148], [0.647, 10.283, 22.049], [9.401, 3.914, 21.749], [7.651, 5.03, 22.03], [0.651, 1.149, 23.525], [4.146, 8.835, 23.568], [0.564, 3.843, 17.957], [4.149, 1.149, 23.524], [3.605, 3.669, 13.432], [9.665, 2.579, 18.586], [3.748, 7.404, 15.75], [6.13, 3.63, 14.32], [5.899, 9.173, 21.761], [7.651, 3.593, 23.563], [5.898, 1.2, 21.566], [5.897, 7.691, 23.139], [3.071, 7.799, 18.397], [9.494, 0.863, 19.423], [10.163, 7.66, 16.003], [4.147, 5.03, 22.031], [2.396, 9.169, 21.757], [7.669, 5.227, 19.894], [9.398, 1.195, 21.567], [0.704, 7.629, 19.267], [7.646, 6.396, 23.503], [1.142, 4.18, 12.722], [2.209, 9.566, 18.719], [5.661, 8.265, 17.588], [7.326, 4.74, 17.164], [4.147, 3.592, 23.564], [8.385, 6.47, 16.475], [1.742, 7.246, 16.467], [6.094, 4.621, 18.722], [8.382, 0.598, 15.112], [4.267, 2.131, 15.501], [6.404, 6.7, 15.577], [1.089, 5.512, 10.839], [3.602, 3.847, 16.734], [1.951, 5.53, 17.549], [8.241, 7.538, 18.342], [4.554, 0.38, 16.197], [5.344, 7.653, 19.75], [7.743, 2.749, 16.057], [6.902, 5.317, 14.226], [5.888, 8.326, 13.142], [3.496, 6.76, 13.503]]}, "structure_after_r2SCAN": {"cell_angstrom": [10.5, 10.5, 29.0], "elements": "O Si O Si O O Si Si O Si O Si O O O O Si O O O O Si Si O O O Si O O O O O Si O O O O Si O O O O Si O O Si Si Si O O O Si O O Si O O O O O O Si Si O O O O O Si Si Si Si O Hf O O Hf O O O Hf Hf O O O Hf O Hf O Hf O O Hf O O O O Hf O O O O O Hf Hf O O Hf Hf O O Hf Hf O Hf O O Hf O O O O O O O O Hf O Hf O Hf O O O O O O Hf O O O Hf Hf Hf O O O Ag Ag O O Mg Ag Ag Mg Ag Ag", "tags": "0011100001111100010101111001100101010111011010111111001101100000000000111122222221121211112122221211111121212222222221211112222111221212111121111111111111111", "positions_angstrom": [[10.264, 2.8, 5.705], [2.263, 7.018, 7.25], [5.016, 1.618, 12.96], [7.241, 10.363, 15.376], [3.196, 6.474, 11.344], [3.798, 2.827, 8.495], [10.419, 5.594, 7.745], [8.931, 3.667, 6.214], [3.517, 6.931, 6.247], [4.868, 2.839, 14.052], [8.97, 5.505, 14.673], [6.003, 1.45, 11.722], [7.523, 1.739, 12.075], [5.96, 10.415, 11.161], [2.628, 7.058, 8.83], [5.298, 7.05, 8.07], [6.586, 6.3, 8.663], [0.351, 10.406, 13.984], [7.691, 7.498, 8.728], [8.948, 6.529, 10.832], [1.378, 5.684, 7.067], [0.524, 0.973, 12.801], [5.248, 7.187, 16.458], [9.172, 2.46, 10.18], [0.486, 0.301, 11.309], [4.754, 1.205, 6.553], [3.985, 2.627, 6.89], [4.303, 8.628, 10.183], [1.944, 1.745, 12.98], [5.816, 10.239, 8.524], [1.142, 0.468, 6.336], [1.562, 6.241, 14.724], [9.658, 3.0, 8.775], [9.874, 5.606, 17.544], [2.437, 2.69, 6.342], [8.308, 4.261, 11.863], [10.167, 6.987, 8.522], [7.64, 5.692, 11.38], [3.741, 0.688, 10.021], [9.393, 10.375, 17.613], [7.506, 3.908, 5.428], [1.678, 8.525, 10.795], [4.946, 10.076, 9.947], [3.308, 9.922, 7.646], [9.918, 2.218, 12.734], [5.055, 7.336, 6.483], [0.595, 9.596, 10.253], [9.072, 7.547, 9.573], [6.593, 5.61, 10.126], [5.895, 10.07, 14.57], [9.588, 8.961, 10.117], [3.953, 2.308, 10.002], [1.452, 8.335, 6.742], [1.031, 9.946, 8.742], [2.992, 7.664, 10.316], [2.868, 3.086, 10.91], [5.306, 8.948, 6.26], [5.481, 2.48, 10.549], [6.92, 6.377, 12.609], [5.923, 6.235, 5.618], [10.247, 4.506, 8.928], [1.723, 9.815, 7.32], [6.281, 4.722, 6.189], [6.855, 5.044, 7.678], [4.933, 3.802, 6.261], [8.547, 2.899, 7.597], [9.44, 5.187, 6.524], [0.447, 2.175, 8.19], [0.943, 2.064, 6.621], [4.836, 10.209, 7.218], [2.441, 3.207, 12.483], [8.744, 2.696, 11.73], [0.669, 3.614, 15.849], [10.1, 9.775, 15.763], [0.785, 6.514, 23.36], [0.78, 8.956, 23.421], [9.535, 2.568, 22.998], [2.531, 6.564, 21.401], [4.28, 6.513, 23.358], [2.532, 1.316, 21.417], [2.531, 7.81, 22.99], [3.785, 1.874, 19.129], [2.277, 3.018, 18.592], [9.531, 9.288, 21.608], [6.617, 0.427, 16.824], [6.034, 2.568, 22.999], [3.962, 10.404, 19.791], [7.486, 9.479, 18.002], [1.485, 9.427, 16.71], [2.544, 6.291, 19.285], [6.028, 6.568, 21.4], [5.382, 2.906, 18.629], [0.784, 5.151, 21.883], [2.532, 4.034, 21.601], [7.783, 8.956, 23.423], [0.782, 3.713, 23.417], [4.993, 5.882, 17.379], [9.532, 7.812, 22.991], [7.86, 10.466, 19.706], [0.768, 5.174, 19.725], [4.28, 5.341, 19.764], [8.059, 8.97, 15.875], [3.367, 0.66, 17.573], [9.682, 6.576, 19.312], [4.282, 10.403, 21.899], [0.859, 10.604, 19.688], [9.535, 6.564, 21.404], [0.332, 4.809, 14.387], [7.783, 10.404, 21.901], [6.034, 4.039, 21.604], [7.783, 1.271, 23.376], [2.533, 2.566, 22.999], [0.782, 10.403, 21.9], [9.536, 4.034, 21.599], [7.786, 5.15, 21.88], [0.786, 1.269, 23.376], [4.28, 8.954, 23.419], [0.67, 3.952, 17.832], [4.283, 1.268, 23.374], [3.656, 3.764, 13.391], [9.772, 2.692, 18.451], [3.862, 7.536, 15.626], [6.222, 3.649, 14.192], [6.033, 9.292, 21.611], [7.786, 3.713, 23.414], [6.033, 1.32, 21.417], [6.031, 7.81, 22.99], [3.193, 7.902, 18.268], [9.621, 0.979, 19.293], [10.278, 7.761, 15.89], [4.282, 5.15, 21.882], [2.531, 9.289, 21.608], [7.793, 5.338, 19.744], [9.533, 1.315, 21.418], [0.83, 7.732, 19.093], [7.78, 6.516, 23.354], [1.199, 4.243, 12.642], [2.34, 9.672, 18.605], [5.77, 8.41, 17.454], [7.413, 4.863, 17.021], [4.282, 3.711, 23.415], [8.502, 6.592, 16.356], [1.852, 7.363, 16.36], [6.189, 4.739, 18.599], [8.531, 0.75, 15.032], [4.34, 2.222, 15.424], [6.511, 6.835, 15.466], [1.115, 5.541, 10.766], [3.684, 4.001, 16.574], [2.068, 5.63, 17.412], [8.365, 7.668, 18.208], [4.682, 0.472, 16.099], [5.5, 7.768, 19.601], [7.872, 2.813, 16.057], [6.983, 5.341, 14.225], [6.088, 8.339, 13.212], [3.622, 6.837, 13.434]]}, "run_times": ["melt and quench of 2 cells with the learned potential PET-MAD, 64 runs (157 atoms): 2,581 to 6,597 s each on 4 vCPUs (AMD EPYC, Intel Xeon).", "r²SCAN relaxation, 125 runs (157 atoms): 120 to 1,118 s each on 16 vCPUs (AMD EPYC, Intel Xeon).", "HSE06 single point, 4 runs (157 atoms): 373 to 488 s each on 16 vCPUs (AMD EPYC)."]}